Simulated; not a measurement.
{"formula": "Rb6Sn5I6F10", "space_group": "C2/m", "property": "lattice thermal conductivity", "of": {"temperature_K": 600}, "method": {"name": "the phonons' Boltzmann equation with three-phonon, four-phonon and isotope scattering, and wave-like tunnelling between branches, on forces from r²SCAN+rVV10", "program": "The DFT code, phono3py 4.13 and FourPhonon 1.3, with our own scripts for the force constants", "known_error": "In our tests near 300 K, some in PBEsol, crystals that were too anharmonic for this method or had imaginary modes came out at 0.3 to 4 times the measured value."}, "notes": ["The crystal is taken as perfectly ordered, and any mixing of its elements on one kind of site, as in a solid solution, would usually lower the conductivity, and greatly if their masses differ widely.", "An element's sites are numbered in the order in which the structure lists them.", "Wavevectors q are in the reciprocal axes of the conventional cell.", "The values leave out spin–orbit coupling.", "The remaining notes are on the crystal's structure and ground state.", "The gap of a halide in r²SCAN+rVV10 is typically 25 to 35% too narrow, by our tests.", "With spin–orbit coupling a gap in r²SCAN+rVV10 is usually too narrow, so it needn't be nearer the real one than the gap without."], "caution": "Some of these results are doubtful; see the notes after them.", "values": {"conductivity_W_per_m_K": null}, "structure": {"cell": {"a": 20.319, "b": 6.372, "c": 12.493, "beta": 108.79}, "sites": [["Rb", "4i", 0.1089, 0, 0.5678], ["Rb", "4i", 0.2404, 0, 0.3624], ["Rb", "4i", 0.3921, 0, 0.1793], ["Sn", "2a", 0, 0, 0], ["Sn", "4i", 0.2592, 0, 0.8528], ["Sn", "4i", 0.3913, 0, 0.6596], ["I", "2b", 0, 0.5, 0], ["I", "2d", 0, 0.5, 0.5], ["I", "4i", 0.0116, 0, 0.2575], ["I", "4i", 0.1609, 0, 0.0422], ["F", "4i", 0.2958, 0, 0.7093], ["F", "8j", 0.1648, 0.2829, 0.4555], ["F", "8j", 0.1908, 0.2194, 0.757]], "relaxed_in": "r²SCAN+rVV10", "starting_structure": "a calculated one from the Materials Cloud three-dimensional crystals database, as copied in the data set Massive Atomic Diversity"}, "ground_state": {"method": "r²SCAN+rVV10", "program": "dft", "energy_above_hull_meV_per_atom": 0, "magnetic_order": "none"}, "notes_on_the_results": {"notes": ["The conductivity isn't settled, since in displacements as large as thermal motion's at 600 K the cubic forces are 41.1% of the harmonic ones, and we trust force constants of the lattice at rest only up to 30%. The fitted force constants give no imaginary phonon.", "Its phonons' widths are on average 30.0% of their frequencies, counting none as over 100%, where we trust this perturbation theory only up to 8%. Without four-phonon scattering, whose calculated rates are unsure once they are so high, the mean width would be 15.1%. The solution itself came to 0.31 W/(m K), as a mean over directions. That and the figures below may be far off, and count as no values. In our tests, crystals that were too anharmonic mostly came out at 0.4 to 0.9 times their measured conductivities, but CuI at 4 times. The force constants were fitted to the forces in 70 randomly displaced supercells, with Born charges found by perturbation theory with r²SCAN.", "By direction, the solution came to 0.33 W/(m K) along a, 0.32 along b and 0.32 along c, and its principal values are 0.24, 0.32 and 0.37. The lowest lies 34° from the normal to a and b.", "The heat capacity is 1.44 MJ/(m³ K). In displacements as large as classical thermal motion's, the cubic forces are 41% of the harmonic ones. The strongest bonds set that figure, which says little of a loosely held atom. Over all the modes, most of which carry little heat, the phonons' widths are on average 30.0% of their frequencies, and would be 15.1% without four-phonon scattering. Four-phonon collisions make 36% of the scattering of those that carry the heat.", "Half of the heat is carried by phonons below 20 cm⁻¹, and nine tenths below 91, in a spectrum that reaches 466 and whose widest gap runs from 278 to 347. Half is carried by free paths of over 1.7 nm, in modes that hold 0.69% of the heat capacity. Half is carried by phonons that are faster than 1.3 km/s, and half by those that live longer than 1.2 ps. These medians follow whichever modes still carry the heat, so more scattering can raise them.", "By frequency, in steps of 50 cm⁻¹ from zero, the shares of the heat are 77, 14, 1, 1, 1, 0, 0 and 1%, with 5% above 400. By branch, counted from the lowest at each wavevector, the first 6 carry 20, 22, 18, 4, 2 and 2%, and the other 75 together 32%.", "These are the 8 modes with the largest shares of the heat on this mesh of 210 wavevectors, each with its number of equivalent wavevectors, its frequency, speed and lifetime, and their joint share: branch 3 at q = (1/3, 0, 0), ×2, 12 cm⁻¹, 2.3 km/s, 6.1 ps, 4.3%; branch 2 at q = (0, 0, 1/5), ×2, 9 cm⁻¹, 2.0 km/s, 7.9 ps, 4.1%; branch 3 at q = (0, 0, 1/5), ×2, 14 cm⁻¹, 2.5 km/s, 4.7 ps, 3.8%; branch 2 at q = (1/3, 0, 0), ×2, 9 cm⁻¹, 1.8 km/s, 7.9 ps, 3.3%; branch 3 at q = (1/3, 0, −1/5), ×2, 20 cm⁻¹, 2.6 km/s, 2.5 ps, 2.3%; branch 1 at q = (1/3, 0, 0), ×2, 8 cm⁻¹, 1.4 km/s, 8.0 ps, 2.2%; branch 1 at q = (1/3, 1/7, −1/5), ×4, 11 cm⁻¹, 1.6 km/s, 3.1 ps, 2.1%; branch 1 at q = (1/3, 0, −1/5), ×2, 6 cm⁻¹, 1.5 km/s, 7.0 ps, 2.1%. The modes nearest Γ also stand for the longer waves that the mesh misses, so their shares, and those of the lowest frequencies, depend on the mesh. The four-phonon rates are sampled at random, so the lifetime and share of a mode that is scattered mostly that way can be far off.", "It would be 15% higher without four-phonon scattering, the same with one isotope of each element, and the same by relaxation times, which treat every collision as resisting the flow. Tunnelling between modes gives 80% of it, or 0.25 W/(m K), which is left out of the shares of the heat above. Our own correction for the longest sound waves, which phono3py's mesh samples poorly, gives 3% of the conductivity. In grains of 100 nm, whose walls scatter every phonon, it is 0.31 W/(m K), or 100% as much. That includes 0.25 W/(m K) of tunnelling, which was calculated again with the walls' scattering added to the modes' widths. Of the heat in those grains, tunnelling aside, half is carried below 21 cm⁻¹ and nine tenths below 94, and the lowest three branches carry 58%. With tunnelling, the conductivity within such a grain is 0.32 W/(m K) along a, 0.32 along b and 0.32 along c. Tunnelling isn't calculated again for the mean values without four-phonon scattering and with one isotope of each element, but is held at 0.25 W/(m K).", "By the fitted force constants, the lowest optical mode at Γ is 26 cm⁻¹, with 76% of its kinetic energy on I (45% on I4 and 30% on I3), 10% on Rb and 10% on Sn; and the lowest mode of the waves that double the cell, at q = (1, 0, 1/2), is 8 cm⁻¹, with 47% of its kinetic energy on I (23% on I4 and 15% on I1), 29% on Sn (10% on Sn2) and 14% on Rb. Under 40 cm⁻¹ the fit can be off by tens of cm⁻¹, and can hide a weak instability. A mode can be low because its atoms are heavy, so these shares needn't show which atom is held most loosely.", "At 600 K its phonons are strongly damped. Heat then also shifts their frequencies, which is left out, and can change the value by a third or more.", "In its harmonic spectrum, by frozen waves, a mode at Γ or on the zone's boundary is too soft, beside the calculation's noise, to be sure of its frequency or that it's real.", "The remaining notes are on the crystal's structure and ground state.", "The ground state's band edges weren't searched for again with spin–orbit coupling, so its gap with that may be too wide."]}, "run_times": {"this_property": ["Drawing of randomly displaced supercells: 2 s on 4 vCPUs (AMD EPYC).", "r²SCAN+rVV10 single point, 74 runs: from 14 s (81 atoms, 4 k-points) to 3.0 min (135 atoms, 2×2×2 k-mesh) on 16 vCPUs, summing to 73 min.", "r²SCAN DFPT permittivity and Born charges with their ground state (27 atoms, 24 k-points, 96-point k-mesh for the field's response in a reduced basis): 15 min on 16 vCPUs (Intel Xeon).", "phono3py and FourPhonon, phonon Boltzmann transport with three-phonon scattering and randomly sampled four-phonon processes, after a fit of force constants to given forces (27 atoms, 210 three-phonon q-points): 13 min on 16 vCPUs (AMD EPYC).", "Together these used 27 vCPU-hours."]}}